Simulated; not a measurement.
{"formula": "MgZn2Br6·6H2O", "space_group": "Immm", "property": "electric field gradients and quadrupole couplings", "method": {"name": "r²SCAN+rVV10", "program": "dft", "known_error": "In our tests on 74 crystals, 83 quadrupole couplings of various elements lay typically 10% from the measured ones, and within 25% four times in five, though small ones can be far off."}, "notes": ["The gradients are for atoms at rest. Vzz is the tensor's principal value of largest size. A coupling is the size of eQVzz/h, for the isotope's tabulated quadrupole moment Q (Stone, IAEA, INDC(NDS)-0833, 2021). A site's number counts its element's sites in the structure's order.", "Our tests had no ²H. Where water or a CH₃, NH₃ or NH₄ group turns, a measured coupling is an average, and can be far smaller.", "The remaining notes are on the crystal's structure and ground state.", "In a crystal of molecules, the gap in r²SCAN+rVV10 was typically 35 to 45% narrower than by G₀W₀ in our tests."], "caution": "Some of these results are doubtful; see the notes after them.", "structure": {"cell": {"a": 7.613, "b": 10.109, "c": 10.613}, "sites": [["Mg", "2a", 0, 0, 0], ["Zn", "4j", 0.5, 0, 0.3488], ["O", "4i", 0, 0, 0.193], ["O", "8n", 0.1878, 0.1465, 0], ["H", "8l", 0, 0.0784, 0.2457], ["H", "16o", 0.2632, 0.1615, 0.0725], ["Br", "4f", 0.2449, 0.5, 0], ["Br", "8l", 0, 0.3098, 0.2845]], "relaxed_in": "r²SCAN+rVV10", "starting_structure": "a calculated one from the Materials Project"}, "values": {"sites": {"Mg": {"Vzz_1e21_V_per_m2": 0.47, "asymmetry": 0.94, "isotope": "25Mg", "quadrupole_coupling_size_MHz": 2.26, "highest_NQR_line_MHz": 0.603}, "Zn": {"Vzz_1e21_V_per_m2": 2.49, "asymmetry": 0.24, "isotope": "67Zn", "quadrupole_coupling_size_MHz": 7.36, "highest_NQR_line_MHz": 2.18}, "O1": {"Vzz_1e21_V_per_m2": -15.4, "asymmetry": 0.73, "isotope": "17O", "quadrupole_coupling_size_MHz": 9.56, "highest_NQR_line_MHz": 2.64}, "O2": {"Vzz_1e21_V_per_m2": -15.5, "asymmetry": 0.7, "isotope": "17O", "quadrupole_coupling_size_MHz": 9.62, "highest_NQR_line_MHz": 2.67}, "H1": {"Vzz_1e21_V_per_m2": 3.97, "asymmetry": 0.13, "isotope": "2H", "quadrupole_coupling_size_MHz": 0.275, "highest_NQR_line_MHz": 0.215}, "H2": {"Vzz_1e21_V_per_m2": 3.91, "asymmetry": 0.14, "isotope": "2H", "quadrupole_coupling_size_MHz": 0.27, "highest_NQR_line_MHz": 0.212}, "Br1": {"Vzz_1e21_V_per_m2": -25.7, "asymmetry": 0.01, "Vzz_axis": "along b", "isotope": "79Br", "quadrupole_coupling_size_MHz": 191, "highest_NQR_line_MHz": 95.7}, "Br2": {"Vzz_1e21_V_per_m2": 23.7, "asymmetry": 0.09, "Vzz_axis": "towards a neighbouring Zn", "isotope": "79Br", "quadrupole_coupling_size_MHz": 177, "highest_NQR_line_MHz": 88.6}}}, "ground_state": {"method": "r²SCAN+rVV10", "program": "dft", "energy_above_hull_meV_per_atom": 0, "magnetic_order": "none"}, "notes_on_the_results": {"notes": ["By Löwdin's projections, Br1's p orbital along the axis of Vzz holds 1.98 electrons, and the two across it 1.82 each on average; Br2's p orbital along the axis of Vzz holds 1.77 electrons, and the two across it 1.92 each on average. These counts move charge from anions to cations, so they compare only between sites with like neighbours, and to about 0.03 electron. In our tests an imbalance of under 0.2 electron followed the gradient poorly.", "Where the asymmetry is near 1, Vzz's sign and axis say little."]}, "run_times": {"this_property": ["r²SCAN+rVV10 single point with electric field gradients (27 atoms, 96 k-points): 8 s on 16 vCPUs (AMD EPYC).", "r²SCAN+rVV10 single point (27 atoms, 96 k-points): 13 s on 16 vCPUs (AMD EPYC).", "Together these used 5.6 vCPU-minutes."]}}